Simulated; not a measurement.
{"formula": "LiCr2P3O10", "space_group": "P2_1/m", "property": "magnetic ground state among collinear orders", "method": {"name": "r²SCAN+U (U = 1 eV on Cr)", "program": "dft", "known_error": "On oxides and halides with a U in our tests, it told rightly whether a magnet has a net moment or is an antiferromagnet in 158 of 184, missed measured ordered moments by 0.3 μB on average, and gave an order to 10 of 11 that really have none. Its competing phases and elements may have used any of our builds. Put on one zero, their energies agreed within 0.13 meV per atom in nine of ten, but about one magnetic run in fifty ended in another state."}, "notes": ["The moments are spins alone, and a site's is that within a sphere whose radius is about 0.4 of its atom's shortest bond.", "In our tests on oxides, the gap in r²SCAN with a U missed measured ones by 0.5 eV on average, and was about as often too wide as too narrow."], "caution": "Some of these results are doubtful; see the notes after them.", "structure": {"cell": {"a": 4.687, "b": 8.484, "c": 9.399, "beta": 102.49}, "sites": [["Li", "2a", 0, 0, 0], ["Cr", "4f", 0.0384, 0.0646, 0.3321], ["P", "2e", 0.3266, 0.25, 0.8247], ["P", "2e", 0.4691, 0.25, 0.1345], ["P", "2e", 0.5807, 0.25, 0.5502], ["O", "2e", 0.2762, 0.25, 0.4488], ["O", "2e", 0.5346, 0.25, 0.7151], ["O", "2e", 0.5616, 0.25, 0.9746], ["O", "2e", 0.7733, 0.25, 0.2375], ["O", "4f", 0.1521, 0.1003, 0.8154], ["O", "4f", 0.2529, 0.6014, 0.4659], ["O", "4f", 0.3012, 0.1007, 0.1433]], "relaxed_in": "r²SCAN+U (U = 1 eV on Cr)", "starting_structure": "a calculated one from the Materials Project"}, "values": {"magnetic_order": "antiferromagnetic", "kind_of_order_is_decided_in_this_method": true, "net_moment_μB_per_formula_unit": 0.0, "site_moments_μB": {"Cr": [3.12, -3.12]}, "list_of_orders": [{"order": "the ground state's order (spins opposed in all of the Cr–Cr pairs at 3.17 Å, all at 3.46 Å, none at 4.67 Å and all at 6.25 Å)", "energy_meV_per_magnetic_atom": -9.4}, {"order": "spins opposed in all of the Cr–Cr pairs at 3.17 Å, all at 3.46 Å, none at 4.67 Å and none at 6.25 Å", "energy_meV_per_magnetic_atom": -9.3}, {"order": "spins opposed in all of the Cr–Cr pairs at 3.17 Å, all at 3.46 Å, all at 4.67 Å and none at 6.25 Å", "energy_meV_per_magnetic_atom": -8.9}, {"order": "spins opposed in all of the Cr–Cr pairs at 3.17 Å, all at 3.46 Å, all at 4.67 Å and all at 6.25 Å", "energy_meV_per_magnetic_atom": -8.9}, {"order": "parallel spins", "energy_meV_per_magnetic_atom": 0}]}, "ground_state": {"method": "r²SCAN+U", "program": "dft", "energy_above_hull_meV_per_atom": 64}, "notes_on_the_results": {"notes": ["By their coarse meshes of k-points, the list's energies can be several meV off.", "Spins are opposed in all of the Cr–Cr pairs at 3.15 Å and in all at 3.43 Å. The spins form alternating (1 1 −1) layers, 1.5 to 2.5 Å apart.", "This is the lowest state found from 17 collinear starts. The list's distances and energies, per Cr, are from rougher runs with fewer k-points, on the structure relaxed from parallel spins. With the two compared states relaxed and with the full k-points, this state lies 10.4 meV per Cr below parallel spins. The list leaves out further states, from −8.6 up.", "The electrons with a U may settle in several states, and this is the lowest that a search found in this cell."]}}